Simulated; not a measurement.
{"formula": "Y2Mg3Ag2", "space_group": "C2/m", "property": "plasma frequency and Fermi velocity", "method": {"name": "r²SCAN", "program": "The DFT code and BoltzTraP2 26.3.1", "known_error": "In our tests on 28 metals, its plasma frequencies missed the measured ones by 13% in the median and were mostly too high, most of all in the magnets Fe and FeSn, at 1.7 and 2.6 times the measured."}, "notes": ["BoltzTraP2 interpolated the bands from 2684 irreducible k-points. The sums over the Fermi surface are at 300 K, without spin–orbit coupling. The plasma frequency is Drude's, unscreened. All electrons are taken to have one mean free path λ, which isn't calculated. Correlations that make electrons heavier are left out."], "values": {"plasma_frequency_eV": 4.45, "rms_fermi_velocity_1e5_m_per_s": 5.06, "resistivity_times_mean_free_path_1e-16_ohm_m2": 13.7, "lowest_plasma_frequency_eV": 3.95, "highest_plasma_frequency_eV": 5.0, "resistivity_times_mean_free_path_along_best_axis_1e-16_ohm_m2": 11.3, "resistivity_times_mean_free_path_along_worst_axis_1e-16_ohm_m2": 16.4}, "structure": {"cell": {"a": 10.685, "b": 4.167, "c": 7.563, "beta": 97.06}, "sites": [["Y", "4i", 0.3731, 0, 0.6482], ["Mg", "2a", 0, 0, 0], ["Mg", "4i", 0.3126, 0, 0.1313], ["Ag", "4i", 0.0886, 0, 0.6528]], "relaxed_in": "r²SCAN", "starting_structure": "a calculated one from the Alexandria database"}, "ground_state": {"method": "r²SCAN", "program": "dft", "energy_above_hull_meV_per_atom": 55, "magnetic_order": "none"}, "notes_on_the_results": {"notes": ["The plasma frequency is 5.00 eV along b, 4.32 at 2° from a and 3.95 at 2° from the normal to the ab plane, with a root mean square of 4.45. On their own k-mesh, these sums have 0.71 states per eV and atom at the Fermi level.", "The resistivity times λ is 11.3 × 10⁻¹⁶ Ω m² along b, 14.2 at 7° from a and 16.4 at 7° from the normal to the ab plane, with a harmonic mean of 13.7.", "The remaining notes are on the crystal's structure and ground state.", "Another structure of this formula, one from Alexandria in space group C2/m too but with its atoms arranged differently, lies 44 meV per atom below the crystal."]}, "run_times": {"this_property": ["r²SCAN single point with band energies, 8 runs (7 atoms, 288 k-points): from 6 s to 19 s (both of those: bands at 320 k-points) on 16 vCPUs, summing to 86 s.", "BoltzTraP2, band interpolation and Boltzmann transport, 4 runs (7 atoms, 6 bands): from 5 s (128 irreducible k-points) to 53 s (2,684 irreducible k-points) on 4 vCPUs (AMD EPYC), summing to 78 s.", "Together these used 28 vCPU-minutes."]}}